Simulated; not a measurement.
{"formula": "CdSbP", "space_group": "C2", "property": "point defect", "of": {"defect": "Se on P's site"}, "method": {"name": "r²SCAN+rVV10 supercell at one k-point, searched from several starting structures in PBEsol, corrected for its size, and set against HSE06's band edges", "program": "VASP 6.6.1, with our DFT code for the band edges and the permittivity, and pydefect 0.10.1 for the correction"}, "notes": ["Charges from +1 to −1 were calculated, in a supercell of 48 atoms whose images lie 11.5 Å apart. There, at one mean-value k-point, away from Γ, VASP relaxed eleven defect structures with PBEsol, and then, with r²SCAN+rVV10, the best at each charge that the defect held. A relaxation stops, often at its first step in the second functional, once it is predicted to gain under 4 meV more in the first or 8 meV in the second, and that gain is counted. One that runs out of steps may have up to 50 meV left. The size correction (after Kumagai and Oba) uses a static permittivity of 19 to 24 by axis.", "Only the nearest neighbours are listed, so longer bonds may be left out."], "caution": "Some of these results are doubtful; see the notes after them.", "structure": {"cell": {"a": 4.75, "b": 11.494, "c": 6.212, "beta": 111.72}, "sites": [["Cd", "2a", 0, 0, 0], ["Cd", "2b", 0, 0.3053, 0.5], ["Sb", "4c", 0.0273, 0.6653, 0.7815], ["P", "4c", 0.1934, 0.358, 0.1681]], "relaxed_in": "r²SCAN+rVV10", "starting_structure": "a calculated one from the Alexandria database"}, "values": {"host_band_gap_eV": 0.71, "stable_charges": [1, 0], "transition_levels": [{"charges": "+1/0", "above_valence_band_eV": 0.7, "below_conduction_band_eV": 0.01, "kind": "shallow donor"}], "formation_energy_with_fermi_level_at_valence_band_top_eV": {"+1": 0.59, "0": 1.29, "-1": 2.34}, "formation_energy_with_fermi_level_in_mid_gap_eV": 0.94, "growth_for_these_energies": {"favours_the_defect": "most", "chemical_potentials_from_elements_at_0_K_eV": {"Se": -1.29, "P": -0.18}, "in_equilibrium_with": ["the phases into which the crystal would decompose, in its place", "elemental Sb", "solid CdP₂ from the Materials Project", "solid CdSb from the Materials Project", "solid CdSe from the Materials Project"]}}, "ground_state": {"method": "r²SCAN+rVV10", "program": "our DFT code", "energy_above_hull_meV_per_atom": 64, "magnetic_order": "none"}, "repeats": [{"of": "the study of a defect", "report": ["With r²SCAN+rVV10, our DFT code recomputed the charge states that are stable or nearly so, on VASP's structures, with its own PAW files and elemental energies. The conditions of growth, the permittivity and HSE06's shift of the band edges weren't recomputed. Our DFT code's orbitals weren't examined, so VASP's runs decide which states count, and which of them move with a band edge. VASP's values are in brackets. Counting from the valence-band top, it has (+1/0) shallow, under 0.01 eV from the conduction-band bottom by a hydrogen-like model (shallow, under 0.01 eV from the conduction-band bottom by a hydrogen-like model). The defect's formation energy in mid-gap is 0.92 eV (0.94 eV). A shallow level comes from our DFT code's own mass, but the search for a deeper state wasn't repeated.", "VASP finds no acceptor level, and the states that our DFT code repeated give none. A shallow level is a hydrogen-like estimate from our DFT code's own mass, and the search for a deeper state wasn't repeated."], "run_times": {"this_calculation": ["Our DFT code, r²SCAN+rVV10 single point, 2 runs (48 atoms, 1 k-point): 35 s (charged cell) and 41 s on 4 vCPUs (Intel Xeon).", "pydefect, finite-size charge corrections: 3 s on 4 vCPUs (AMD EPYC).", "Our DFT code, r²SCAN+rVV10 single point with band energies, 2 runs (6 atoms, 180 k-points): 20 s (bands at 4 k-points) and 20 s (bands at 26 k-points) on 4 vCPUs (Intel Xeon).", "Together these used 7.9 vCPU-minutes."]}}], "notes_on_the_results": {"notes": ["Aligned by the mean electrostatic potential, HSE06's valence-band top lies 0.14 eV below r²SCAN+rVV10's, and its conduction-band bottom 0.13 eV above r²SCAN+rVV10's, whose gap is 0.45 eV with the supercell's settings. These values leave out spin–orbit coupling, which hardly changes the ground state's gap. Unless it is said below, a deep level stays put while those edges move, so its depth changes by that edge's shift.", "The level (+1/0) is shallow: no deeper state of its electron was found by a search that began in PBEsol, and a hydrogen-like model with a calculated band mass of 0.24 free-electron masses binds it by under 0.01 eV. No negative state was found to be stable in the gap (though the crossing (+1/−1) lies only 0.17 eV inside the conduction band).", "At a charge of +1, it has 1 P at 2.33 Å and 1 Sb at 2.67 Å, where P had 1 P at 2.21 Å, 1 Sb at 2.54 Å and 2 Cd at 2.62 to 2.65 Å (of which 2 Cd are now 2.89 to 2.92 Å away).", "At a charge of −1 it or the atoms near it can rearrange, but the best such structure that was found misses being stable by 0.34 eV where it comes nearest: it has 1 Sb at 2.65 Å and 2 Cd at 2.68 to 2.76 Å, where P had 1 P at 2.21 Å, 1 Sb at 2.54 Å and 2 Cd at 2.62 to 2.65 Å (of which 1 P is now 3.63 Å away), and lies 0.6 Å off the site, and one P atom has moved 0.9 Å away from the defect's site.", "These energies put the crystal 64 meV per atom above its competing phases of other formulas, so it is taken as level with them, which narrows the chemical potentials' range or fixes them.", "No growth is in equilibrium with so unstable a crystal. Its own atoms' chemical potentials are on average 0.06 eV higher than those that are used, and one element's may be many times that, which would shift the formation energies, but not the levels.", "The remaining notes are on the crystal's structure and ground state.", "In r²SCAN+rVV10, a gap as narrow as this crystal's is often half the real one, or less."], "on_the_method": {"known_error": "Twenty donors' levels were 0.15 eV from measured ones on average, but the seven deeper than 0.1 eV were 0.4 off and the worst 1.4; formation energies were 0.5 eV off for Schottky and Frenkel pairs, nearly all in halides, and a like calculation of neutral oxygen vacancies was 0.8 eV off."}}, "run_times": {"this_property": ["Our DFT code, r²SCAN single point, 2 runs (6 atoms): 9 s (60 k-points) and 45 s (240 k-points) on 4 vCPUs.", "Our DFT code, r²SCAN single point with band energies, 4 runs (6 atoms, 160 k-points): from 8 s (bands at 20 k-points) to 34 s (bands at 244 k-points) on 4 vCPUs (Intel Xeon), summing to 75 s.", "Our DFT code, HSE06 single point with band energies (6 atoms, 108 k-points, bands at 7 k-points): 2.8 min on 16 vCPUs (Intel Xeon).", "Our DFT code, r²SCAN single point with band energies (6 atoms, 180 k-points, bands at 4 k-points): 12 s on 4 vCPUs (Intel Xeon).", "Our DFT code, r²SCAN DFPT Γ-point phonons, permittivity and Born charges with their ground state (6 atoms, 160 k-points, 1,089-point k-mesh for the density and further k-points of its own for the field's response): 6.4 min on 16 vCPUs (Intel Xeon).", "pydefect, finite-size charge corrections, 10 runs: 2 s each on 4 vCPUs (Intel Xeon), summing to 20 s.", "Its runs, timed or not, include those on the perfect crystal, and any on an element, but not those behind its hull of competing phases."]}}